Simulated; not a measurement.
{"formula": "Sc2CrAgC", "space_group": "P4/mmm", "property": "relaxed structure and formation energy", "method": {"name": "r²SCAN", "program": "dft", "known_error": "On magnetic metals in our tests, it missed measured formation enthalpies by 0.08 eV per atom and volumes by 2% on average. Its competing phases and elements may have used any of our builds. Put on one zero, their energies agreed within 0.13 meV per atom in nine of ten, but about one magnetic run in fifty ended in another state."}, "notes": ["A learned potential took the relaxation's first steps, and DFT finished it. No distortion of lower symmetry was looked for, except any that an order of spins or orbitals brings, so the crystal may be unstable against one.", "The hull is built from a list of measured and predicted phases of these elements, in the same method. Most of those were relaxed by a learned potential and then loosely by DFT, which in a few left the potential's cell as it was.", "In our tests the cohesive energies of 22 transition metals missed by 0.4 eV per atom on average, and a compound carries its elements' errors in proportion.", "The states at the Fermi level are averaged over about 0.1 eV.", "Our list of phases has no other structure of this formula, so none was compared.", "r²SCAN puts the magnetic metals Cr, Fe and Co too low in energy beside many of their compounds, so one that has been made can seem unstable, most of all where that element is among its competing phases. In our tests, the formation energies of CoSb, Co₂P, Zr₂Co, HfCo₂, FeGe, FeSi and Cr₃Si lay about 0.1 to 0.2 eV per atom above measured ones, but those of Pt's alloys with Cr or Fe (CrPt₃, FePt, FePt₃ and Fe₃Pt) lay about as far below.", "r²SCAN can give a metal moments that are too large, or that the real one lacks, and can choose the wrong order."], "structure": {"cell": {"a": 4.606, "c": 3.867}, "sites": [["Sc", "2e", 0, 0.5, 0.5], ["Cr", "1a", 0, 0, 0], ["Ag", "1c", 0.5, 0.5, 0], ["C", "1b", 0, 0, 0.5]], "relaxed_in": "r²SCAN", "before_relaxation": {"source": "a calculated one from the Alexandria database", "space_group": "P4/mmm", "cell": {"a": 4.614, "c": 3.86}, "sites": [["Sc", "2e", 0, 0.5, 0.5], ["Cr", "1a", 0, 0, 0], ["Ag", "1c", 0.5, 0.5, 0], ["C", "1b", 0, 0, 0.5]]}}, "values": {"formation_energy_eV_per_atom": -0.34, "energy_above_hull_meV_per_atom": 58, "cohesive_energy_eV_per_atom": 4.75, "band_gap_eV": 0.0, "states_at_fermi_level_per_eV_per_atom": 0.38, "unenhanced_sommerfeld_coefficient_mJ_per_K2_per_mol_of_atoms": 0.89, "density_g_per_cm3": 5.3, "volume_Å3_per_atom": 16.41, "magnetic_order": "ferromagnetic", "kind_of_order_is_decided_in_this_method": true, "net_moment_μB_per_formula_unit": 2.47, "dimensions_of_bonding": 3, "is_polar": false, "nearest_neighbours_Å": {"Cr–C": 1.93, "Sc–C": 2.3, "Sc–Ag": 3.01}, "neighbours": {"Sc": "2 C at 2.30 Å (180° apart), 4 Cr at 3.01 Å, 4 Ag at 3.01 Å and 4 Sc at 3.26 Å", "Cr": "2 C at 1.93 Å (180° apart), 8 Sc at 3.01 Å and 4 Ag at 3.26 Å", "Ag": "8 Sc at 3.01 Å and 4 Cr at 3.26 Å [cuboctahedron]", "C": "2 Cr at 1.93 Å (180° apart) and 4 Sc at 2.30 Å [CCr₂Sc₄ octahedron]"}, "shortest_distances_of_other_pairs_Å": {"Cr–Cr": 3.87, "Ag–Ag": 3.87}, "lowest_mixture_of_other_formulas": [{"formula": "Sc4C3", "space_group": "I-43d", "share_of_atoms": 0.35, "formation_energy_eV_per_atom": -0.641, "structure_is_from": "the Materials Project"}, {"formula": "ScAg2", "space_group": "I4/mmm", "share_of_atoms": 0.3, "formation_energy_eV_per_atom": -0.292, "structure_is_from": "the Materials Project"}, {"formula": "Cr", "share_of_atoms": 0.2}, {"formula": "Sc2C", "space_group": "R-3m", "share_of_atoms": 0.15, "formation_energy_eV_per_atom": -0.579, "structure_is_by_analogy": true}], "energy_above_that_mixture_meV_per_atom": 58}, "notes_on_the_results": {"notes": ["The formation energy is relative to hcp Sc (ferromagnetic in r²SCAN, unlike the real metal; the moments lower that metal by about 40 meV per Sc atom), antiferromagnetic bcc Cr, fcc Ag and graphite."]}, "run_times": {"relaxation_and_ground_state": ["The learned potential PET-OMat, first guess at the structure, which DFT may not use (5 atoms): 9 s on 4 vCPUs (AMD EPYC).", "r²SCAN single point, 10 runs: from 6 s (5 atoms, 108 k-points, spin-polarised) to 21 s (5 atoms, 1,024 k-points, spin-polarised) on 4 vCPUs, summing to 2.3 min.", "r²SCAN single point, 2 runs (spin-polarised): 13 s (10 atoms, 512 k-points) and 14 s (20 atoms, 96 k-points, light settings) on 16 vCPUs (AMD EPYC).", "r²SCAN relaxation (5 atoms, 448 k-points, spin-polarised, 5 steps): 18 s on 4 vCPUs (Intel Xeon).", "r²SCAN relaxation, 2 runs (10 atoms, 216 k-points, spin-polarised, 5 steps): 15 s each on 16 vCPUs (AMD EPYC).", "r²SCAN single point with band energies (5 atoms, 1,024 k-points, bands at 246 k-points, spin-polarised): 13 s on 16 vCPUs (AMD EPYC).", "Together these used 30 vCPU-minutes."]}}